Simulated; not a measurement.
{"formula": "Pd2Pt3Au", "space_group": "C2/m", "property": "optical response and colour of a metal", "method": {"name": "r²SCAN", "program": "dft", "known_error": "In our tests on 21 metals, its reflectance near 633 nm missed the measured one by 4 percentage points in the median, but by 19 to 28 in copper, TiN and AuAl₂, and in an earlier test by 38 in VN."}, "notes": ["The spectrum is that of independent particles, without local fields or spin–orbit coupling. The free electrons' damping isn't calculated, but taken as 0.1 eV. The transitions between bands are smeared by 0.1 eV, and their lifetimes, which would smooth peaks and dips, are left out.", "A reflectance is a flat surface's at normal incidence, and the colour is that of its mirror reflection in daylight. They and ε are means over polarisations. The film is free-standing and has that mean ε, and the sunlight is AM1.5G. The sphere is far smaller than the wavelength, and a value for a range is a mean over photon energy.", "The lowest plasmon is taken as the first energy at which ε₁ rises through zero with an ε₂ under 2, or under 5 if that zero is sharp."], "values": {"unscreened_plasma_energy_of_free_electrons_eV": 5.27, "least_unscreened_plasma_energy_over_polarisations_eV": 4.98, "polarisation_of_plasmon_and_onset": "none, as they are those of the mean ε", "lowest_plasmon_eV": null, "interband_onset_eV": null, "reflectance_percent": {"450 nm": 67, "550 nm": 72, "633 nm": 75, "650 nm": 76}, "permittivity_at_633_nm": {"ε1": -19, "ε2": 19}, "interband_ε2": {"0.5 eV": 128, "0.75 eV": 73, "1 eV": 51, "1.25 eV": 37, "1.5 eV": 28, "2 eV": 18, "3 eV": 10, "5 eV": 4.5}, "plasmonic_quality_−ε1/ε2_at_633_nm": 1.0, "colour_CIELAB": {"L*": 88, "a*": 0, "b*": 5, "C*": 5}, "sunlight_absorbed_by_an_opaque_piece_percent": 23, "daylight_through_a_10_nm_film_percent": 22, "width_of_hyperbolic_range_eV": 0.0, "absorption_of_a_small_sphere_in_water_um2_per_um3": {"400 to 700 nm": 14, "700 to 1350 nm": 2.4}, "mean_interband_ε2_from_800_to_2500_nm": 57}, "structure": {"cell": {"a": 11.888, "b": 3.949, "c": 8.855, "beta": 116.53}, "sites": [["Pd", "4i", 0.041, 0, 0.3699], ["Pd", "4i", 0.2926, 0, 0.628], ["Pt", "4i", 0.124, 0, 0.1229], ["Pt", "4i", 0.2089, 0, 0.8767], ["Pt", "4i", 0.4577, 0, 0.123], ["Au", "4i", 0.3745, 0, 0.3783]], "relaxed_in": "r²SCAN", "starting_structure": "a calculated one from the Alexandria database"}, "ground_state": {"method": "r²SCAN", "program": "dft", "energy_above_hull_meV_per_atom": 44, "magnetic_order": "none"}, "notes_on_the_results": {"notes": ["The free electrons' plasma energy is 5.27 eV (5.4 along b, 5.4 at 8° from a and 5.0 nearly perpendicular to the ab plane). The mean ε₁ first rises through zero at 6.13 eV, but with an ε₂ of 3.8 that is too damped to count as a plasmon. With such a loss a zero counts only if its width is under a fifth of its energy, and this one's width is 5.81 eV. The mean ε has no plasmon up to 24 eV.", "The mean ε₂ of the transitions between bands is already over 1 at 0.3 eV, the lowest energy that is looked at, so no onset is given.", "The absorption of a small sphere of it in water has no strong, clear peak between 0.5 and 5 eV, but rises to 107 μm² per μm³ by 5 eV. The sphere's plasmon needs ε₁ near −3.5 and a small ε₂.", "From 6.07 eV to 6.25 eV, ε₁ is negative for one polarisation and positive for another. But to count as hyperbolic it has to be larger in size than ε₂ in both, and no such range is 0.05 eV wide. Within that stretch it comes nearest at 6.15 eV, where ε is −0.11 + 3.7i at 3° from c and 0.12 + 3.8i along b."]}, "run_times": {"this_property": ["r²SCAN single point with independent-particle optics (12 atoms, 400 k-points, 219 bands, k·p interpolation between the k-points): 3.3 min on 16 vCPUs (Intel Xeon)."]}}